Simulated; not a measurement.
{"formula": "SrCuCoF6", "space_group": "C2", "property": "Bader charges", "method": {"name": "r²SCAN+U (U = 2.3 eV on Co), with Bader's analysis of the density", "program": "our DFT code", "known_error": "In our tests on over 100 crystals, our DFT code's and VASP's mean charges of an element differed by 0.01 e in the median, and by about 0.3 e at most, in perchlorates, where our DFT code's match a calculation with all the electrons."}, "notes": ["A Bader charge is not an oxidation state: in a salt it's usually smaller, and in an alloy it also counts how the atoms share the space.", "Our own script averages the atoms' charges, and gives any maximum of the density on a bond between two like atoms of a non-metal or metalloid to those atoms.", "The remaining notes are on the crystal's structure and ground state.", "r²SCAN+U can choose the wrong magnetic order, or give one to a crystal that really has none."], "caution": "The crystal's structure or ground state is in some doubt; see the notes after the results.", "values": {"mean_charges_e": {"Sr": 1.75, "Cu": 1.41, "Co": 1.54, "F": -0.78}, "mean_basin_volumes_Å3": {"Sr": 17.7, "Cu": 9.0, "Co": 9.2, "F": 15.3}}, "structure": {"cell": {"a": 5.507, "b": 8.934, "c": 5.215, "beta": 92.59}, "sites": [["Sr", "2a", 0, 0, 0], ["Cu", "2b", 0, 0.3243, 0.5], ["Co", "2b", 0, 0.6647, 0.5], ["F", "4c", 0.1437, 0.4845, 0.7025], ["F", "4c", 0.1693, 0.8066, 0.7412], ["F", "4c", 0.178, 0.1738, 0.6942]], "relaxed_in": "r²SCAN+U (U = 2.3 eV on Co)", "starting_structure": "a calculated one from the Alexandria database"}, "ground_state": {"method": "r²SCAN+U", "program": "our DFT code", "energy_above_hull_meV_per_atom": 47, "magnetic_order": "antiferromagnetic"}, "notes_on_the_results": {"notes": ["The remaining notes are on the crystal's structure and ground state.", "The crystal's relaxation began in space group P312 with 9 atoms in the primitive cell, and didn't keep that symmetry.", "The crystal has moments on Cu, which has no U, and in our tests on such compounds the gap in r²SCAN+U was typically a third of HSE06's."]}, "run_times": {"this_property": ["Our DFT code, r²SCAN+U single point with Bader charges (18 atoms, 150 k-points, spin-polarised): 73 s on 16 vCPUs (AMD EPYC)."]}}